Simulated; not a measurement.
{"formula": "Y2Ti2O7", "space_group": "Fd-3m", "property": "the optical frequencies, with the atoms that move in each", "method": {"name": "lattice dynamics at Γ, starting from the crystal as relaxed in revPBE", "program": "our DFT code", "run_in": "revPBE", "as_run": ["Our DFT code calculated the vibrations at Γ by perturbation theory in revPBE, for the relaxed crystal."], "in_general": "The harmonic frequencies at the zone centre of the primitive cell are calculated in the ground state's own method and magnetic order, for a metal or an insulator. They leave out the longitudinal shift, anharmonicity and the rest of the zone, so they can't show that a crystal is stable. Against 15 or more crystals' measurements, r²SCAN's and HSE06's highest frequency was typically 2 or 3% off, more if soft. Our DFT code gives the force constants, or VASP the forces on displaced atoms, from which our own scripts take them. The scripts impose the crystal's symmetry and the acoustic sum rule, and find the modes.", "caveats": ["An imaginary frequency means that in revPBE the crystal would distort along that vibration."]}, "notes": ["Our DFT code calculated the vibrations at Γ by perturbation theory in revPBE, for the relaxed crystal."], "caution": "Some of these results are doubtful; see the notes after them.", "values": {"lowest_optical_vibration_at_Γ_in_cm⁻¹": -95, "highest_vibration_at_Γ_without_the_longitudinal_shift_in_cm⁻¹": 737}, "structure": {"origin_choice": 2, "cell": {"a": 10.217}, "sites": [["Y", "16c", 0, 0, 0], ["Ti", "16d", 0.5, 0.5, 0.5], ["O", "8a", 0.125, 0.125, 0.125], ["O", "48f", 0.4205, 0.125, 0.125]], "relaxed_in": "revPBE", "starting_structure": "a measured one from the Crystallography Open Database"}, "notes_on_the_results": {"notes": ["Optical vibrations at Γ in cm⁻¹, each with the element that has the largest share of its kinetic energy: 95i (×3, 73% Ti), 87i (×3, 99% Ti), 35i (×3, 99% Y), 48 (×2, 88% Y), 80 (×3, 61% Y), 163 (×3, 57% O), 168 (×2, 73% O), 229 (×3, 67% O), 242 (×3, 100% O), 265 (52% O), 271 (×3, 100% O), 279 (×3, 100% O), 296 (×2, 100% O), 335 (×3, 59% Ti), 373 (47% Y), 395 (42% Ti), 407 (×3, 87% O), 416 (×3, 100% O), 452 (×2, 74% Ti), 480 (100% O), 500 (×3, 100% O), 509 (×3, 68% O), 539 (×3, 100% O), 542 (×3, 100% O), 737 (×3, 100% O). In a polar crystal these are the transverse frequencies.", "An imaginary frequency means that in revPBE the crystal would distort along that vibration. Moving the atoms along the vibration at 95i cm⁻¹ would lower the space group to I4_1md, R3m or Ima2, or further, depending on how its components are combined.", "By site, the lowest vibration's kinetic energy is 73% Ti and 21% O2.", "With an imaginary vibration, no element's frequency in step with its copies is given, nor the root mean square of all."]}, "run_times": {"this_calculation": ["Our DFT code, revPBE DFPT Γ-point phonons with their ground state (22 atoms, 4×4×4 k-mesh): 64 s on 16 vCPUs (AMD EPYC)."]}}